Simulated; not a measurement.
{"material": "SrZn2Ge2", "space_group": "I4/mmm (139)", "method": "Plane-wave PAW DFT in our DFT code, on a perfect, fully ordered crystal, which may really be disordered, or stable only at another pressure or temperature. The main method, r²SCAN, relaxed it at 0 K within its space group, and searched its primitive cell for a lower electronic or magnetic state. Its Fermi surface is in r²SCAN, PBEsol, LAK (the meta-GGA of Lebeda, Aschebrock and Kümmel), HSE06 and r²SCAN with spin–orbit coupling, all from that structure and any moments, with no further search. Spin–orbit coupling is left out unless it's named. The interpolated bands were cut into sheets at a row of energies, for a thermal mean at 295 K, and Chambers's formula was summed over the electrons' semiclassical orbits on them, without magnetic breakdown. Except in any section on phonons, the scattering isn't calculated. Every state is assumed to have either the same mean free path λ or the same relaxation time, whose size then cancels from the weak-field Hall coefficient. In r²SCAN, PBEsol, LAK, HSE06 and r²SCAN with spin–orbit coupling the sheets are the program's coarser ones, since the run with the usual ones failed. The Hall tensors for assumed scattering in r²SCAN, PBEsol, LAK, HSE06 and r²SCAN with spin–orbit coupling, at 295 K, and any bands' parts of them, come instead from further runs, in which our own code summed the weak-field limit of Chambers's formula over the sheets' triangles, with no orbits. Those sheets were cut at the usual accuracy.", "definitions": "The Hall tensor R is that of E = (R B) × J, and is negative for electrons. Its mean is a third of its trace. The Hall density is 1/|eR|, from that mean, and counts the carriers only for a single round pocket. ρλ is the resistivity times an equal path, and its mean is that of the mean conductivity. The Hall mobility is the size of the mean R over the mean resistivity, so in an anisotropic metal it mixes directions. It's left out where the anisotropy is extreme, or puts it above the mobility for every choice of axes. The ballistic conductance is per area of the named plane. x lies along a, y in the plane of a and b, and z at right angles to both.", "tests": "Our tests, as shares of a Hall tensor's largest component (or of 0.5e-10 m³/C, if that is more), for assumed scattering: in the main method, finer meshes and sheets moved about 4,000 metals' tensors at 0 K by a median 0.3%, about one in 100 by over 10%, and the worst by 56%. Our own sum over the triangles stands in for the orbits where the usual sheets failed, where ρλ differs over tenfold between directions, or where the tensors at 0 and 295 K lie very far apart. In PBEsol, VASP with BoltzTraP2 repeated 131 cells of up to 8 atoms within a median 2.5% for equal paths and 5% for equal times, though a tenth were over about 20% off, and the worst 73%. The finer settings moved the mean transverse magnetoresistance at 100 T nm by a median 0.3% of itself and up to 20%, where it's over 0.001%. HSE06's k-mesh is twice as coarse as the others', and neither it nor the phonons' meshes were tested.", "lab_check": "Our Hall coefficients missed their lab check, which was fixed beforehand for equal paths. In 15 nonmagnetic compounds at room temperature, two of them silicides and none an aluminide, the main method's differed from the measured ones by a median 59%, with one sign wrong, and 5 of 14 elements' signs were wrong too. For equal times the compounds' differed by 57%, with no sign wrong. With the phonons' own scattering they differed by 39%, with no sign wrong, in the 14 that gave a value. Most of the measurements are of films or were read off figures, and three doubtful ones were left out. Other studies of three of our worst misses, which we looked for only afterwards, differ from those used by up to tenfold and lie nearer to ours, so these figures may overstate our errors up to twofold.", "series": ["Crystals in I4/mmm with 2 Ge, 1 Sr and 2 X in the primitive cell: Hall coefficients"], "doubts": ["Some of these results are doubtful; see the notes after them."], "with_the_phonons'_scattering": "Its phonons weren't calculated, so its stability is unchecked too.", "Hall_coefficient_at_295_K_for_assumed_scattering_1e-10_m3_C": {"r²SCAN": {"equal_mean_free_paths": {"field along a": 5.38, "field along c": 1.11, "mean": 3.95}, "equal_relaxation_times": {"field along a": 9.12, "field along c": 1.98, "mean": 6.74}}, "PBEsol": {"equal_mean_free_paths": {"field along a": 6.26, "field along c": -1.48, "mean": 3.68}, "equal_relaxation_times": {"field along a": 6.78, "field along c": 0.422, "mean": 4.66}}, "LAK": {"equal_mean_free_paths": {"field along a": 3.98, "field along c": 0.795, "mean": 2.92}, "equal_relaxation_times": {"field along a": 9.28, "field along c": 2.68, "mean": 7.08}}, "HSE06": {"equal_mean_free_paths": {"field along a": 4.25, "field along c": 1.11, "mean": 3.2}, "equal_relaxation_times": {"field along a": 9.24, "field along c": 2.76, "mean": 7.08}}, "r²SCAN with spin–orbit coupling": {"equal_mean_free_paths": {"field along a": 5.36, "field along c": 1.55, "mean": 4.09}, "equal_relaxation_times": {"field along a": 8.84, "field along c": 2.02, "mean": 6.57}}}, "its_mean_for_equal_paths": {"sign": "All 5 methods with a value have it positive, though they share that assumption.", "range_across_methods_1e-10_m3_C": 1.17, "as_percent_of_their_mean_size": 33.0}, "from_that_mean": {"r²SCAN": {"sign": "as of holes", "Hall_density_1e22_per_cm3": 1.58, "Hall_density_per_atom": 0.32, "Hall_mobility_for_each_nm_of_path_cm2_V_s": 1.31}, "PBEsol": {"sign": "as of holes", "Hall_density_1e22_per_cm3": 1.7, "Hall_density_per_atom": 0.344, "Hall_mobility_for_each_nm_of_path_cm2_V_s": 1.5}, "LAK": {"sign": "as of holes", "Hall_density_1e22_per_cm3": 2.14, "Hall_density_per_atom": 0.433, "Hall_mobility_for_each_nm_of_path_cm2_V_s": 0.901}, "HSE06": {"sign": "as of holes", "Hall_density_1e22_per_cm3": 1.95, "Hall_density_per_atom": 0.395, "Hall_mobility_for_each_nm_of_path_cm2_V_s": 0.975}, "r²SCAN with spin–orbit coupling": {"sign": "as of holes", "Hall_density_1e22_per_cm3": 1.53, "Hall_density_per_atom": 0.309, "Hall_mobility_for_each_nm_of_path_cm2_V_s": 1.34}}, "by_band_in_r²SCAN_for_equal_paths": {"about": "The bands near the Fermi level, upwards in energy, but for those with next to no part. Two that a screw axis sticks together on a face of the zone count as one.", "bands": [{"percent_of_the_conductivity": 57.2, "part_of_the_mean_Hall_coefficient_1e-10_m3_C": 14.7}, {"percent_of_the_conductivity": 42.8, "part_of_the_mean_Hall_coefficient_1e-10_m3_C": -10.8}, {"percent_of_the_conductivity": 0.0, "part_of_the_mean_Hall_coefficient_1e-10_m3_C": -0.022}]}, "magnetoresistance": {"about": "The rise of the resistivity in a field, in % and to no finer than 0.001, for equal paths. It depends only on the field times the path. A mean is over fields and currents along x, y and z. These values have no lab check.", "transverse_mean": {"r²SCAN": {"100 T nm": 3.9, "1000 T nm": 93.0}, "PBEsol": {"100 T nm": 3.7, "1000 T nm": 89.0}, "LAK": {"100 T nm": 4.3, "1000 T nm": 98.0}, "HSE06": {"100 T nm": 4.0, "1000 T nm": 100.0}, "r²SCAN with spin–orbit coupling": {"100 T nm": 3.8, "1000 T nm": 93.0}}, "longitudinal_mean": {"r²SCAN": {"100 T nm": 2.0, "1000 T nm": 24.0}, "PBEsol": {"100 T nm": 1.9, "1000 T nm": 25.0}, "LAK": {"100 T nm": 2.0, "1000 T nm": 23.0}, "HSE06": {"100 T nm": 2.0, "1000 T nm": 24.0}, "r²SCAN with spin–orbit coupling": {"100 T nm": 1.8, "1000 T nm": 23.0}}, "in_r²SCAN_at_100_T_nm": {"field along x": {"current along x": 2.3, "current along y": 3.8, "current along z": 4.0}, "field along y": {"current along x": 3.8, "current along y": 2.3, "current along z": 4.0}, "field along z": {"current along x": 4.0, "current along y": 4.0, "current along z": 1.2}}}, "Fermi_surface": {"r²SCAN": {"rho_lambda_1e-16_ohm_m2": {"along a": 27.1, "along c": 39.3, "mean": 30.3}, "mean_speed_1e5_m_s": 8.21, "ballistic_conductance_1e15_S_m2": {"(001)": 0.205, "(100)": 0.266, "(110)": 0.259, "(101)": 0.262, "(111)": 0.257}}, "PBEsol": {"rho_lambda_1e-16_ohm_m2": {"along a": 22.5, "along c": 30.0, "mean": 24.6}, "mean_speed_1e5_m_s": 7.64, "ballistic_conductance_1e15_S_m2": {"(001)": 0.262, "(100)": 0.324, "(110)": 0.317, "(101)": 0.32, "(111)": 0.315}}, "LAK": {"rho_lambda_1e-16_ohm_m2": {"along a": 29.0, "along c": 42.6, "mean": 32.4}, "mean_speed_1e5_m_s": 8.25, "ballistic_conductance_1e15_S_m2": {"(001)": 0.189, "(100)": 0.248, "(110)": 0.242, "(101)": 0.244, "(111)": 0.24}}, "HSE06": {"rho_lambda_1e-16_ohm_m2": {"along a": 29.6, "along c": 42.0, "mean": 32.8}, "mean_speed_1e5_m_s": 8.52, "ballistic_conductance_1e15_S_m2": {"(001)": 0.191, "(100)": 0.243, "(110)": 0.238, "(101)": 0.24, "(111)": 0.237}}, "r²SCAN with spin–orbit coupling": {"rho_lambda_1e-16_ohm_m2": {"along a": 27.3, "along c": 39.5, "mean": 30.5}, "mean_speed_1e5_m_s": 8.16, "ballistic_conductance_1e15_S_m2": {"(001)": 0.203, "(100)": 0.265, "(110)": 0.257, "(101)": 0.26, "(111)": 0.254}}}, "at_0_K": {"Hall_coefficient_1e-10_m3_C": {"r²SCAN": {"equal_mean_free_paths": {"field along a": 5.21, "field along c": 5.14, "mean": 5.19}, "equal_relaxation_times": {"field along a": 9.36, "field along c": 3.33, "mean": 7.35}}}, "largest_change_of_a_component_with_finer_meshes_and_sheets_in_r²SCAN": {"equal_mean_free_paths": {"1e-10_m3_C": 0.019, "percent_of_the_largest_component": 0.4}, "equal_relaxation_times": {"1e-10_m3_C": 0.005, "percent_of_the_largest_component": 0.1}}}, "copper_calculated_likewise": {"Hall_coefficient_at_295_K_1e-10_m3_C": {"with_the_phonons'_scattering": {"r²SCAN": -0.399, "PBEsol": -0.389, "RPBE": -0.477}, "equal_mean_free_paths": {"r²SCAN": -0.357, "PBEsol": -0.358, "LAK": -0.35, "HSE06": -0.375}, "equal_relaxation_times": {"r²SCAN": -0.452, "PBEsol": -0.453, "LAK": -0.444, "HSE06": -0.472}}, "transverse_magnetoresistance_at_100_T_nm_percent": {"r²SCAN": 0.027, "PBEsol": 0.027, "LAK": 0.027, "HSE06": 0.028}}, "structure_in_r²SCAN": {"conventional_cell": {"lengths_A": [4.3877, 4.3877, 10.5216], "angles_deg": [90.0, 90.0, 90.0]}, "primitive_vectors_A": [[-2.1939, 2.1939, 5.2608], [2.1939, -2.1939, 5.2608], [2.1939, 2.1939, -5.2608]], "fractional_sites": [["Sr", 0.0, 0.0, 0.0], ["Zn", 0.75, 0.25, 0.5], ["Zn", 0.25, 0.75, 0.5], ["Ge", 0.3796, 0.3796, 0.0], ["Ge", 0.6204, 0.6204, 0.0]]}, "notes_on_the_results": {"doubts": ["In r²SCAN its bands' parts of the mean Hall coefficient for equal paths nearly cancel, so unequal scattering could change even its sign."]}, "run_times": ["r²SCAN relaxation of the crystal, with a search for lower electronic states, in our DFT code (5 atoms): 427 s on 32 vCPUs (Intel Xeon).", "r²SCAN Fermi sheets at 295 K, with their orbits in a magnetic field, in our DFT code, in which at least one calculation stopped for want of memory: 57 s on 16 vCPUs (Intel Xeon).", "r²SCAN Fermi sheets at 295 K, with their orbits in a magnetic field, in our DFT code (5 atoms): 114 s on 16 vCPUs (Intel Xeon).", "r²SCAN Fermi sheets at 0 K, with their orbits in a magnetic field, in our DFT code, 2 runs (5 atoms): 20 to 73 s each on 16 vCPUs (AMD EPYC, Intel Xeon).", "PBEsol Fermi sheets at 295 K, with their orbits in a magnetic field, in our DFT code, in which at least one calculation stopped for want of memory: 141 s on 16 vCPUs (Intel Xeon).", "PBEsol Fermi sheets at 295 K, with their orbits in a magnetic field, in our DFT code (5 atoms): 48 s on 16 vCPUs (AMD EPYC).", "LAK Fermi sheets at 295 K, with their orbits in a magnetic field, in our DFT code, in which at least one calculation stopped for want of memory: 47 s on 16 vCPUs (Intel Xeon).", "LAK Fermi sheets at 295 K, with their orbits in a magnetic field, in our DFT code (5 atoms): 56 s on 16 vCPUs (Intel Xeon).", "HSE06 Fermi sheets at 295 K, with their orbits in a magnetic field, in our DFT code, in which at least one calculation stopped for want of memory: 81 s on 16 vCPUs (AMD EPYC).", "HSE06 Fermi sheets at 295 K, with their orbits in a magnetic field, in our DFT code (5 atoms): 47 s on 16 vCPUs (AMD EPYC).", "r²SCAN with spin–orbit coupling Fermi sheets at 295 K, with their orbits in a magnetic field, in our DFT code, in which at least one calculation stopped for want of memory: 125 s on 16 vCPUs (AMD EPYC).", "r²SCAN with spin–orbit coupling Fermi sheets at 295 K, with their orbits in a magnetic field, in our DFT code (5 atoms): 137 s on 16 vCPUs (Intel Xeon).", "r²SCAN Fermi sheets at 295 K, for the sum over their triangles, in our DFT code (5 atoms): 664 s on 16 vCPUs (Intel Xeon).", "PBEsol Fermi sheets at 295 K, for the sum over their triangles, in our DFT code (5 atoms): 168 s on 16 vCPUs (AMD EPYC).", "LAK Fermi sheets at 295 K, for the sum over their triangles, in our DFT code (5 atoms): 156 s on 16 vCPUs (AMD EPYC).", "HSE06 Fermi sheets at 295 K, for the sum over their triangles, in our DFT code (5 atoms): 212 s on 16 vCPUs (AMD EPYC).", "r²SCAN with spin–orbit coupling Fermi sheets at 295 K, for the sum over their triangles, in our DFT code (5 atoms): 646 s on 16 vCPUs (AMD EPYC)."]}